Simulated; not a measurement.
{"formula": "MnGaRhO6", "space_group": "P4_2nm", "property": "orbital make-up of the electronic states", "method": {"name": "r²SCAN+U (U = 1.7 eV on Mn), with Löwdin's projections of the states", "program": "our DFT code", "known_error": "In our tests on eleven compounds of Cr to Ni, VASP's U, which acts on other orbitals than our DFT code's, gave the d states 1 to 9 points more of the valence edge, in one made the lowest empty state another band's, and moved the d states' centre up by up to 0.4 eV and the anion's p down by up to 0.6 in the five where those were compared, while another choice of orbitals often changes a share by 10 to 60% of itself."}, "notes": ["Our DFT code projects the states on free atoms' orbitals, made orthogonal by Löwdin's method, and our own script averages over energy, so counts and shares are approximate.", "A shell's centre is the mean energy of the middle 80% of its filled states, over all its element's atoms, and its marks are the means around their 10% and 90% points. Its count includes its share of the bonds, so a formally empty shell has one too.", "What a shell has below the lowest energy that is counted, as in the 2s bands of N, O and F, is left out, so its count can be short.", "Energies are from the Fermi level, and states are counted down to −12 eV, or −17 for Ga 4s. A shell may have gaps between its marks, so its centre is a mean and needn't be a level. Weight in a distant band can pull a mark far out, and the centre too.", "The U lowers the filled states of the shell that it acts on and raises the empty ones, so these figures depend on its size.", "Densities of states are of both spins, and are converged to about 5%, except beside narrow peaks and in dips. Those at the Fermi level are averaged over about 0.1 eV, so beside a steep edge they take in its tail.", "The rest of the states lies in shells that aren't named, such as most elements' outer s, or in no orbital, as between the atoms. Most metals' empty p shells aren't projected on, so their neighbours' counts and shares take in part of that weight.", "The remaining notes are on the crystal's structure and ground state.", "r²SCAN+U can choose the wrong magnetic order, or give one to a crystal that really has none."], "caution": "The crystal's structure or ground state is in some doubt; see the notes after the results.", "structure": {"cell": {"a": 4.468, "c": 8.934}, "sites": [["Mn", "2a", 0, 0, 0], ["Ga", "2a", 0, 0, 0.3317], ["Rh", "2a", 0, 0, 0.6653], ["O", "4c", 0.1902, 0.1902, 0.8372], ["O", "4c", 0.1938, 0.1938, 0.1624], ["O", "4c", 0.1987, 0.1987, 0.4981]], "relaxed_in": "r²SCAN+U (U = 1.7 eV on Mn)", "starting_structure": "a calculated one from the Alexandria database"}, "values": {"filled_shells": {"Mn 3d": {"electrons_per_atom": 4.7, "centre_eV": -4.41, "lower_mark_eV": -6.5, "upper_mark_eV": -1.8}, "Ga 4s": {"electrons_per_atom": 0.5, "centre_eV": -6.48, "lower_mark_eV": -7.9, "upper_mark_eV": -2.8}, "Ga 4p": {"electrons_per_atom": 0.7, "centre_eV": -4.71, "lower_mark_eV": -6.9, "upper_mark_eV": -1.8}, "Rh 4d": {"electrons_per_atom": 6.7, "centre_eV": -3.91, "lower_mark_eV": -6.8, "upper_mark_eV": -0.7}, "O 2p": {"electrons_per_atom": 4.8, "centre_eV": -3.37, "lower_mark_eV": -6.5, "upper_mark_eV": -0.9}}, "states_at_the_fermi_level_per_eV_per_atom": 0.025, "mean_states_per_eV_per_atom_in_ranges_from_the_fermi_level": {"−1.5 to 0 eV": 0.63, "−0.3 to 0 eV": 0.13, "0 to 0.3 eV": 0.07, "0 to 1.5 eV": 0.16}, "shares_at_the_fermi_level_percent": {"O 2p": 68, "Rh 4d": 28, "Mn 3d": 2, "Ga 4p": 1, "the rest": 1}, "states_at_the_fermi_level_per_eV_per_atom_of_its_element": {"Mn 3d": 0.004, "Ga 4s": 0.0, "Ga 4p": 0.002, "Rh 4d": 0.063, "O 2p": 0.025}}, "ground_state": {"method": "r²SCAN+U", "program": "our DFT code", "energy_above_hull_meV_per_atom": 53, "magnetic_order": "ferrimagnetic"}, "notes_on_the_results": {"notes": ["Within 1.5 eV of the Fermi level the density of states, per eV and atom and averaged over about 0.1 eV, is highest (0.92) at −0.85 eV. Within 1.5 eV of the Fermi level it is lowest (0.021) at +1.20 eV.", "The remaining notes are on the crystal's structure and ground state.", "The electrons with a U may settle in several states, and this is the lowest that a search found in this cell.", "The crystal comes out as a metal with its U, which suits insulators: a U favours moments, and an order of charges or orbitals that would open a gap can be missed.", "The ground state leaves out spin–orbit coupling, which is strong on Rh, and can change or remove the moments, and with them the order and any gap."]}, "run_times": {"this_property": ["Our DFT code, r²SCAN+U single point with density of states (18 atoms, 256 k-points, 1,800-point k-mesh for the density of states, spin-polarised): 1.7 min on 16 vCPUs (AMD EPYC)."]}}